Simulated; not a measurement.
{"formula": "NH4FeBr3", "space_group": "P1", "property": "lattice thermal conductivity", "of": {"temperature_K": 300}, "method": {"name": "the phonons' Boltzmann equation with three-phonon, four-phonon and isotope scattering but none by spins, and wave-like tunnelling between branches, on forces from r²SCAN+U+rVV10", "program": "The DFT code, phono3py 4.13 and FourPhonon 1.3, with our own scripts for the force constants", "known_error": "In our tests near 300 K, some in PBEsol, crystals that were too anharmonic for this method or had imaginary modes came out at 0.3 to 4 times the measured value."}, "notes": ["The crystal is taken as perfectly ordered, and any mixing of its elements on one kind of site, as in a solid solution, would usually lower the conductivity, and greatly if their masses differ widely.", "The forces are those of the antiferromagnetic state that was calculated, at 0 K. Heat that the spins carry is left out, and so is their scattering of phonons. That scattering would lower the lattice's part, above all where the spins are disordered. In our test at 300 K, MnF₂, MnO and MnTe, and NiO and Fe₂O₃ with a U, came out at 0.7 to 1.4 times their measured conductivities, but Cr₂O₃ at 3.4 times.", "An element's sites are numbered in the order in which the structure lists them.", "Wavevectors q are in the reciprocal axes of the conventional cell.", "The remaining notes are on the crystal's structure and ground state.", "In our tests on five chlorides and bromides, the gap in r²SCAN with a U was up to 1.5 eV too narrow.", "r²SCAN+U+rVV10 can choose the wrong magnetic order, or give one to a crystal that really has none.", "With a U, an order of the d orbitals can distort a crystal far more than it really does."], "caution": "Some of these results are doubtful; see the notes after them.", "structure": {"cell": {"a": 6.373, "b": 7.269, "c": 7.359, "alpha": 60.9, "beta": 85.46, "gamma": 83.7}, "sites": [["N", "1a", 0, 0, 0], ["N", "1a", 0.4675, 0.6527, 0.7014], ["H", "1a", 0.0056, 0.1304, 0.8542], ["H", "1a", 0.1313, 0.9839, 0.0795], ["H", "1a", 0.3206, 0.6157, 0.7711], ["H", "1a", 0.4704, 0.6623, 0.5568], ["H", "1a", 0.4975, 0.796, 0.6871], ["H", "1a", 0.5767, 0.5361, 0.7935], ["H", "1a", 0.868, 0.0213, 0.0796], ["H", "1a", 0.9936, 0.8648, 0.9881], ["Fe", "1a", 0.2465, 0.326, 0.3556], ["Fe", "1a", 0.7477, 0.3227, 0.3572], ["Br", "1a", 0.0045, 0.5195, 0.0212], ["Br", "1a", 0.0393, 0.0006, 0.4798], ["Br", "1a", 0.4572, 0.6535, 0.226], ["Br", "1a", 0.4917, 0.1315, 0.684], ["Br", "1a", 0.5459, 0.185, 0.1629], ["Br", "1a", 0.9493, 0.4705, 0.5417]], "relaxed_in": "r²SCAN+U+rVV10 (U = 2.5 eV on Fe)", "starting_structure": "a calculated one from the Materials Project"}, "values": {"conductivity_W_per_m_K": null}, "ground_state": {"method": "r²SCAN+U+rVV10", "program": "dft", "energy_above_hull_meV_per_atom": 5, "magnetic_order": "antiferromagnetic"}, "notes_on_the_results": {"notes": ["Those differ slightly, which adds to the error of any difference between the runs, and can by itself fail a check.", "The conductivity isn't settled, since at 300 K the calculated widths of its phonons are on average 99.9% of their frequencies, counting none as over 100%, and we trust this perturbation theory only up to 8%. Without four-phonon scattering, whose calculated rates are unsure once they are so high, the mean width would be 25.7%. The fitted force constants give no imaginary phonon.", "Much of the heat would pass by tunnelling between modes, which this method overestimates in a crystal of weakly bound layers, chains or molecules. The solution itself came to 1.29 W/(m K), as a mean over directions. That and the figures below may be far off, and count as no values. In our tests, crystals that were too anharmonic mostly came out at 0.4 to 0.9 times their measured conductivities, but CuI at 4 times. The force constants were fitted to the forces in 142 randomly displaced supercells, with Born charges found by perturbation theory with PBEsol+U, on the crystal as relaxed in that, with a U of 3.5 eV on Fe.", "By direction, the solution came to 1.22 W/(m K) along a, 1.47 along b and 1.28 along c, and its principal values are 1.13, 1.22 and 1.52. The lowest lies 28° from the normal to b and c. The lowest isn't settled, since much of it is tunnelling between modes, which this method overestimates across weakly bound layers or chains. The middle principal value, 1.22, may be too high, since 100% of it is tunnelling between modes, which this method overestimates across weakly bound chains or molecules.", "The heat capacity is 1.63 MJ/(m³ K). In displacements as large as classical thermal motion's, the cubic forces are 19% of the harmonic ones. The strongest bonds set that figure, which says little of a loosely held atom. Over all the modes, most of which carry little heat, the phonons' widths are on average 99.9% of their frequencies, and would be 25.7% without four-phonon scattering. Four-phonon collisions make 100% of the scattering of those that carry the heat.", "Half of the heat is carried by phonons below 22 cm⁻¹, and nine tenths below 100, in a spectrum that reaches 3449 and whose widest gap runs from 1693 to 3204. Half is carried by free paths of over 0.01 nm, in modes that hold 0.48% of the heat capacity. Half is carried by phonons that are faster than 1.5 km/s, and half by those that live longer than 0.00 ps. These medians follow whichever modes still carry the heat, so more scattering can raise them.", "By frequency, in steps of 25 cm⁻¹ from zero, the shares of the heat are 63, 18, 7, 2, 1, 1, 1, 1 and 5%, with 1% above 225. By branch, counted from the lowest at each wavevector, the first 6 carry 18, 35, 25, 4, 1 and 4%, and the other 48 together 13%.", "These are the 8 modes with the largest shares of the heat on this mesh of 441 wavevectors, each with its number of equivalent wavevectors, its frequency, speed and lifetime, and their joint share: branch 2 at q = (0, 0, 1/7), ×2, 12 cm⁻¹, 1.5 km/s, 0.05 ps, 6.4%; branch 3 at q = (0, 0, 1/7), ×2, 21 cm⁻¹, 2.6 km/s, 0.01 ps, 5.2%; branch 3 at q = (1/9, 0, 0), ×2, 20 cm⁻¹, 3.3 km/s, 0.01 ps, 4.5%; branch 2 at q = (0, 1/7, 1/7), ×2, 11 cm⁻¹, 1.4 km/s, 0.02 ps, 3.0%; branch 2 at q = (0, 1/7, 0), ×2, 12 cm⁻¹, 1.4 km/s, 0.02 ps, 3.0%; branch 3 at q = (0, 1/7, 1/7), ×2, 21 cm⁻¹, 2.6 km/s, 0.01 ps, 2.6%; branch 3 at q = (0, 1/7, 0), ×2, 21 cm⁻¹, 2.5 km/s, 0.01 ps, 2.0%; branch 3 at q = (1/9, 1/7, 0), ×2, 24 cm⁻¹, 2.4 km/s, 0.01 ps, 1.6%. The modes nearest Γ also stand for the longer waves that the mesh misses, so their shares, and those of the lowest frequencies, depend on the mesh. The four-phonon rates are sampled at random, so the lifetime and share of a mode that is scattered mostly that way can be far off.", "It would be 13% higher without four-phonon scattering, the same with one isotope of each element, and the same by relaxation times. Tunnelling between modes gives 100% of it, or 1.3 W/(m K), which is left out of the shares of the heat above. In grains of 100 nm, whose walls scatter every phonon, it is 1.29 W/(m K), or 100% as much. That includes 1.3 W/(m K) of tunnelling, which was calculated again with the walls' scattering added to the modes' widths. Of the heat in those grains, tunnelling aside, half is carried below 22 cm⁻¹ and nine tenths below 100, and the lowest three branches carry 78%. Tunnelling isn't calculated again for the mean values without four-phonon scattering and with one isotope of each element, but is held at 1.3 W/(m K).", "By the fitted force constants, the lowest optical mode at Γ is 40 cm⁻¹, with 94% of its kinetic energy on Br (20% on Br1 and 20% on Br4); and the lowest mode of the waves that double the cell, at q = (0, 0, 1/2), is 16 cm⁻¹, moving the atoms mostly along a, with 80% of its kinetic energy on Br (14% on Br4 and 14% on Br3) and 18% on Fe. Under 40 cm⁻¹ the fit can be off by tens of cm⁻¹, and can hide a weak instability. A mode can be low because its atoms are heavy, so these shares needn't show which atom is held most loosely.", "At 300 K its phonons are strongly damped. Heat then also shifts their frequencies, which is left out, and can change the value by a third or more. The widths and the four-phonon share may be too high, and the conductivity too low, since the crystal has stiff bonds, with phonons up to 3449 cm⁻¹, and where such bonds swing, as in a molecular ion, this method can overstate four-phonon scattering. Hydrogen's zero-point motion is large, and its effect on the force constants is left out. In our test, r²SCAN gave LiH 1.5 times its measured conductivity, and NaH 3 times a pressed pellet's.", "In its harmonic spectrum, by frozen waves, a mode at Γ or on the zone's boundary is too soft, beside the calculation's noise, to be sure of its frequency or that it's real.", "The remaining notes are on the crystal's structure and ground state.", "The crystal's relaxation began in space group P6_3 with 18 atoms in the primitive cell, and didn't keep that symmetry."]}, "run_times": {"this_property": ["Drawing of randomly displaced supercells: 6 s on 4 vCPUs (AMD EPYC).", "r²SCAN+U+rVV10 single point, 132 runs (spin-polarised): from 57 s (108 atoms, 2 k-points) to 7.9 min (180 atoms, 2 k-points) on 16 vCPUs (AMD EPYC), summing to 6.1 h.", "r²SCAN+U+rVV10 single point, with its SCF unconverged, 12 runs (2 k-points, spin-polarised): from 17 min (144 atoms) to 34 min (180 atoms) on 16 vCPUs (AMD EPYC), summing to 5.0 h.", "r²SCAN+U+rVV10 single point, 10 runs (2 k-points, spin-polarised): from 17 min (144 atoms) to 70 min (180 atoms) on 32 vCPUs, summing to 5.9 h.", "r²SCAN+U+rVV10 single point, 4 runs (spin-polarised): from 19 min (144 atoms, 1 k-point) to 47 min (144 atoms, 2 k-points) on 16 vCPUs (AMD EPYC), summing to 2.2 h.", "PBEsol+U single point, 2 runs (36 atoms, 16 k-points, spin-polarised): 22 to 29 s each on 16 vCPUs (AMD EPYC).", "PBEsol+U search for the lowest filling of the orbitals (36 atoms, 6 k-points, spin-polarised, light settings): 5.2 min on 4 vCPUs (AMD EPYC).", "PBEsol+U relaxation, 3 runs (36 atoms, spin-polarised): from 70 s (18 k-points, 2 steps) to 3.4 min (64 k-points, 2 steps) on 16 vCPUs (AMD EPYC), summing to 7.2 min.", "PBEsol+U single point with band energies, 2 runs (36 atoms, 64 k-points, spin-polarised): 84 s (bands at 75 k-points) and 88 s (bands at 70 k-points) on 16 vCPUs (AMD EPYC).", "PBEsol+U DFPT permittivity and Born charges with their ground state (36 atoms, 30 k-points, 48-point k-mesh for the field's response in a reduced basis, spin-polarised): 8.0 min on 16 vCPUs (AMD EPYC).", "phono3py and FourPhonon, phonon Boltzmann transport with three-phonon scattering and randomly sampled four-phonon processes, after a fit of force constants to given forces (18 atoms, 441 three-phonon q-points): 42 min on 32 vCPUs (AMD EPYC).", "Together these used 430 vCPU-hours."]}}